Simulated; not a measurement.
{"formula": "Rb3Ac2BiS6", "space_group": "C2/m", "property": "Bader charges", "method": {"name": "r²SCAN+rVV10, with Bader's analysis of the density", "program": "our DFT code", "known_error": "In our tests on over 100 crystals, our DFT code's and VASP's mean charges of an element differed by 0.01 e in the median, and by about 0.3 e at most, in perchlorates, where our DFT code's match a calculation with all the electrons."}, "notes": ["A Bader charge is not an oxidation state: in a salt it's usually smaller, and in an alloy it also counts how the atoms share the space.", "Our own script averages the atoms' charges, and gives any maximum of the density on a bond between two like atoms of a non-metal or metalloid to those atoms.", "The values leave out spin–orbit coupling.", "The remaining notes are on the crystal's structure and ground state.", "Without spin–orbit coupling, the gap in r²SCAN+rVV10 of a compound of Pb, Bi or Po can be far wider than the real one, as it is in PbTe and Bi₂Te₃.", "With spin–orbit coupling a gap in r²SCAN+rVV10 is usually too narrow, so it needn't be nearer the real one than the gap without."], "values": {"mean_charges_e": {"Rb": 0.8, "Bi": 1.37, "Ac": 2.06, "S": -1.32}, "mean_basin_volumes_Å3": {"Rb": 28.6, "Bi": 23.1, "Ac": 25.1, "S": 35.6}}, "structure": {"cell": {"a": 7.508, "b": 13.004, "c": 8.04, "beta": 108.14}, "sites": [["Rb", "2a", 0, 0, 0], ["Rb", "4g", 0, 0.3337, 0], ["Bi", "2d", 0, 0.5, 0.5], ["Ac", "4h", 0, 0.1667, 0.5], ["S", "4i", 0.2467, 0, 0.7055], ["S", "8j", 0.2295, 0.3391, 0.7059]], "relaxed_in": "r²SCAN+rVV10", "starting_structure": "a calculated one from the Alexandria database"}, "ground_state": {"method": "r²SCAN+rVV10", "program": "our DFT code", "energy_above_hull_meV_per_atom": 3, "magnetic_order": "none"}, "run_times": {"this_property": ["Our DFT code, r²SCAN+rVV10 single point with Bader charges (12 atoms, 5×5×5 k-mesh): 14 s on 16 vCPUs (Intel Xeon)."]}}